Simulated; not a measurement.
{"formula": "Mo2MnB2", "space_group": "P4/mbm", "property": "plasma frequency and Fermi velocity", "method": {"name": "r²SCAN", "program": "The DFT code and BoltzTraP2 26.3.1", "known_error": "In our tests on 28 metals, its plasma frequencies missed the measured ones by 13% in the median and were mostly too high, most of all in the magnets Fe and FeSn, at 1.7 and 2.6 times the measured."}, "notes": ["BoltzTraP2 interpolated the bands from 1154 irreducible k-points. The sums over the Fermi surface are at 300 K, without spin–orbit coupling, averaged over magnetic domains. The plasma frequency is Drude's, unscreened. All electrons are taken to have one mean free path λ, which isn't calculated. Correlations that make electrons heavier are left out.", "These are the figures of the magnetic order that is given, and can change much with that order.", "The remaining notes are on the crystal's structure and ground state.", "r²SCAN can give a metal moments that are too large, or that the real one lacks, and can choose the wrong order."], "caution": "The crystal's structure or ground state is in some doubt; see the notes after the results.", "values": {"plasma_frequency_eV": 3.23, "rms_fermi_velocity_1e5_m_per_s": 3.63, "resistivity_times_mean_free_path_1e-16_ohm_m2": 19.0, "lowest_plasma_frequency_eV": 3.1, "highest_plasma_frequency_eV": 3.3, "resistivity_times_mean_free_path_along_best_axis_1e-16_ohm_m2": 17.9, "resistivity_times_mean_free_path_along_worst_axis_1e-16_ohm_m2": 19.5}, "structure": {"cell": {"a": 5.81, "c": 3.158}, "sites": [["Mo", "4g", 0.1775, 0.6775, 0], ["Mn", "2b", 0, 0, 0.5], ["B", "4h", 0.3878, 0.8878, 0.5]], "relaxed_in": "r²SCAN", "starting_structure": "a calculated one from the Materials Project"}, "ground_state": {"method": "r²SCAN", "program": "dft", "energy_above_hull_meV_per_atom": 0, "magnetic_order": "antiferromagnetic"}, "notes_on_the_results": {"notes": ["The plasma frequency is 3.30 eV in the ab plane and 3.10 along c, with a root mean square of 3.23.", "The resistivity times λ is 19.5 × 10⁻¹⁶ Ω m² in the ab plane and 17.9 along c, with a harmonic mean of 19.0.", "The remaining notes are on the crystal's structure and ground state.", "Learned potentials relaxed some other structures of this formula and put them higher, and DFT didn't calculate them, so one may still be lower.", "In its magnetic order, a distortion strains the crystal by up to 0.2%, which is averaged out in the structure that is given."]}, "run_times": {"this_property": ["r²SCAN single point with band energies, 9 runs (20 atoms, 400 k-points, spin-polarised): from 41 s to 1.8 min (both of those: bands at 320 k-points) on 16 vCPUs, summing to 9.8 min.", "BoltzTraP2, band interpolation and Boltzmann transport, 4 runs (20 atoms, 16 bands): from 5 s (74 irreducible k-points) to 14 s (1,154 irreducible k-points) on 4 vCPUs (AMD EPYC), summing to 31 s.", "Together these used 2.7 vCPU-hours."]}}